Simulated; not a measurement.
{"formula": "MoNi7", "space_group": "P-6m2", "property": "magnetic ground state among collinear orders", "method": {"name": "r²SCAN", "program": "dft", "known_error": "On metals of V to Ni other than oxides and halides in our tests, it told rightly whether a magnet has a net moment or is an antiferromagnet in 82 of 96, made strong magnets' net moments 14% too large on average, and gave moments to 13 of 22 that have no magnetic order. Its competing phases and elements may have used any of our builds. Put on one zero, their energies agreed within 0.13 meV per atom in nine of ten, but about one magnetic run in fifty ended in another state."}, "notes": ["The moments are spins alone, and a site's is that within a sphere whose radius is about 0.4 of its atom's shortest bond.", "A label such as Ni1 counts that element's sites, in the structure's order.", "Plain r²SCAN's moments in the antiferromagnetic metals that we tested were about right where the measured ones are large, but 1 to 2 μB too high where those are about 2 μB or less. Plain r²SCAN also gives moments, small or large, to many metals that have no magnetic order."], "caution": "Some of these results are doubtful; see the notes after them.", "values": {"magnetic_order": "antiferromagnetic", "kind_of_order_is_decided_in_this_method": true, "net_moment_μB_per_formula_unit": 0.0, "site_moments_μB": {"Ni1": [0.59, -0.59], "Ni2": [0.18, -0.18, 0.1, -0.1], "Ni3": [0.17, -0.17, 0.08, -0.08]}, "list_of_orders": [{"order": "parallel spins", "energy_meV_per_magnetic_atom": 0}, {"order": "the ground state's order (spins opposed in none of the Ni1–Ni1 pairs at 4.07 Å and 2/3 at 5.00 Å)", "energy_meV_per_magnetic_atom": 0.2}, {"order": "spins opposed in all of the Ni1–Ni1 pairs at 4.07 Å and none at 5.00 Å", "energy_meV_per_magnetic_atom": 6.5}, {"order": "spins opposed in all of the Ni1–Ni1 pairs at 4.07 Å and 2/3 at 5.00 Å", "energy_meV_per_magnetic_atom": 9.4}]}, "structure": {"cell": {"a": 5.003, "c": 4.069}, "sites": [["Mo", "1a", 0, 0, 0], ["Ni", "1d", "1/3", "2/3", 0.5], ["Ni", "3j", 0.4992, 0.5008, 0], ["Ni", "3k", 0.8306, 0.1694, 0.5]], "relaxed_in": "r²SCAN", "starting_structure": "a calculated one from the Alexandria database"}, "ground_state": {"method": "r²SCAN", "program": "dft", "energy_above_hull_meV_per_atom": 86}, "notes_on_the_results": {"notes": ["By their coarse meshes of k-points, the list's energies can be several meV off.", "Spins are parallel out to 4.07 Å, and opposed in 2/3 of the Ni1–Ni1 pairs at 5.00 Å and in 2/3 at 6.45 Å. That leaves out the Ni atoms with smaller moments. The spins form alternating (100) layers, 4.3 Å apart.", "This is the lowest state found from five collinear starts. The list's distances and energies, per magnetic atom, are from rougher runs with fewer k-points, on the structure relaxed from parallel spins. With the two compared states relaxed and with the full k-points, this state lies 4.4 meV per magnetic atom below parallel spins. The list leaves out the state without moments, which lies at +14.1. The atoms that count as magnetic here are 1/7 of the Ni."]}}